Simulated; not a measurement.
{"formula": "CaCePd2P2", "space_group": "P-3m1", "property": "relaxed structure and formation energy", "method": {"name": "r²SCAN", "program": "dft", "known_error": "On compounds other than oxides and halides in our tests, it missed measured formation enthalpies by 0.06 eV per atom and volumes by 1.6% on average. Its competing phases and elements may have used any of our builds. Put on one zero, their energies agreed within 0.13 meV per atom in nine of ten, but about one magnetic run in fifty ended in another state."}, "notes": ["A learned potential took the relaxation's first steps, and DFT finished it. No distortion of lower symmetry was looked for, except any that an order of spins or orbitals brings, so the crystal may be unstable against one.", "The hull is built from a list of measured and predicted phases of these elements, in the same method. Most of those were relaxed by a learned potential and then loosely by DFT, which in a few left the potential's cell as it was.", "In our tests the cohesive energies of 22 transition metals missed by 0.4 eV per atom on average, and a compound carries its elements' errors in proportion.", "The states at the Fermi level are averaged over about 0.1 eV.", "Our list of phases has no other structure of this formula, so none was compared.", "r²SCAN leaves the 4f electron of trivalent Ce at the Fermi level, which can make an insulator a metal. A partly filled 4f shell has several states in r²SCAN, and a calculation can end in one that is up to 0.1 eV per atom above the lowest.", "r²SCAN can give a metal moments that are too large, or that the real one lacks, and can choose the wrong order.", "The moment on Ce is the spin alone, without the orbital moment, which opposes the spin and is usually larger."], "caution": "Some of these results are doubtful; see the notes after them.", "values": {"formation_energy_eV_per_atom": -1.275, "energy_above_hull_meV_per_atom": 0, "cohesive_energy_eV_per_atom": 4.78, "band_gap_eV": 0.0, "states_at_fermi_level_per_eV_per_atom": 0.67, "unenhanced_sommerfeld_coefficient_mJ_per_K2_per_mol_of_atoms": 1.59, "density_g_per_cm3": 6.32, "volume_Å3_per_atom": 19.93, "magnetic_order": "antiferromagnetic", "kind_of_order_is_decided_in_this_method": true, "net_moment_μB_per_formula_unit": 0.0, "dimensions_of_bonding": 3, "is_polar": false, "nearest_neighbours_Å": {"Pd–P": 2.41, "Ce–P": 3.07, "Ca–Pd": 3.09}, "neighbours": {"Ca": "6 Pd at 3.09 Å and 6 P at 3.17 Å [CaP₆ octahedron, angles 82 to 98°]", "Ce": "6 P at 3.07 Å and 6 Pd at 3.15 Å [CeP₆ octahedron, angles 85 to 95°]", "Pd": "3 P at 2.41 Å, 3 Ca at 3.09 Å and 3 Ce at 3.15 Å [PdP₃ trigonal plane]", "P": "3 Pd at 2.41 Å, 3 Ce at 3.07 Å and 3 Ca at 3.17 Å"}, "shortest_distances_of_other_pairs_Å": {"Ca–Ce": 3.97}, "lowest_mixture_of_other_formulas": [{"formula": "CaPdP", "space_group": "Pmc2_1", "share_of_atoms": 0.5, "formation_energy_eV_per_atom": -1.133, "structure_is_by_analogy": true}, {"formula": "CePdP", "space_group": "P6_3/mmc", "share_of_atoms": 0.5, "formation_energy_eV_per_atom": -1.381, "structure_is_from": "the Materials Project"}], "energy_above_that_mixture_meV_per_atom": -19}, "structure": {"cell": {"a": 4.171, "c": 7.937}, "sites": [["Ca", "1a", 0, 0, 0], ["Ce", "1b", 0, 0, 0.5], ["Pd", "2d", "1/3", "2/3", 0.2447], ["P", "2d", "1/3", "2/3", 0.7407]], "relaxed_in": "r²SCAN", "before_relaxation": {"source": "a calculated one from the Alexandria database", "space_group": "P-3m1", "cell": {"a": 4.198, "c": 7.787}, "sites": [["Ca", "1a", 0, 0, 0], ["Ce", "1b", 0, 0, 0.5], ["Pd", "2d", "1/3", "2/3", 0.2456], ["P", "2d", "1/3", "2/3", 0.7323]]}}, "notes_on_the_results": {"notes": ["Through its 6 P, Ca shares faces with 2 Ce, edges with 6 Ca and 6 Pd, and corners with 12 Ce and 6 Pd. Through its 6 P, Ce shares faces with 2 Ca, edges with 6 Ce and 6 Pd, and corners with 12 Ca and 6 Pd. Through its 3 P, Pd shares edges with 3 Ca and 3 Ce, and corners with 3 Ca, 3 Ce and 6 Pd (Pd–P–Pd 120°).", "The formation energy is relative to fcc Ca, fcc Ce, fcc Pd (ferromagnetic in r²SCAN, unlike the real metal; the moments lower that metal by about 10 meV per Pd atom) and black P (measured enthalpies usually start from red P or else from white P, which lies higher).", "The relaxed crystal is itself among the listed phases, one from Alexandria.", "In its magnetic order, a distortion strains the crystal by up to 0.3%, which is averaged out in the structure that is given."]}, "run_times": {"relaxation_and_ground_state": ["The learned potential PET-MAD, first guess at the structure, which DFT may not use (6 atoms): 17 s on 4 vCPUs (Intel Xeon).", "r²SCAN single point, 2 runs (6 atoms): 8 s (375 k-points, light settings) and 11 s (108 k-points, spin-polarised) on 4 vCPUs (Intel Xeon).", "r²SCAN single point, 4 runs (spin-polarised, light settings): from 26 s (12 atoms, 288 k-points) to 1.9 min (24 atoms, 144 k-points) on 16 vCPUs (Intel Xeon), summing to 3.8 min.", "r²SCAN relaxation (6 atoms, 375 k-points, spin-polarised, 6 steps): 8 s on 16 vCPUs (AMD EPYC).", "r²SCAN single point, 6 runs (spin-polarised): from 52 s (6 atoms, 375 k-points, light settings) to 2.0 min (6 atoms, 972 k-points) on 4 vCPUs (Intel Xeon), summing to 7.4 min.", "r²SCAN single point, 3 runs (spin-polarised): from 70 s (6 atoms, 1,152 k-points) to 32 min (12 atoms, 576 k-points) on 16 vCPUs (Intel Xeon), summing to 35 min.", "r²SCAN relaxation, with its SCF unconverged (12 atoms, 576 k-points, spin-polarised): 6.5 min on 16 vCPUs (Intel Xeon).", "r²SCAN relaxation (12 atoms, 576 k-points, spin-polarised, 7 steps): 30 min on 32 vCPUs (Intel Xeon).", "r²SCAN single point with band energies (12 atoms, 576 k-points, bands at 282 k-points, spin-polarised): 73 s on 16 vCPUs (Intel Xeon).", "Together these used 29 vCPU-hours."]}}